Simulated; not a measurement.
{"formula": "Ba2TiS4", "space_group": "P2_1/m", "property": "point defect", "of": {"defect": "Cl on S's site", "site": ["S", "2e", 0.63, 0.25, 0.9462]}, "method": {"name": "HSE06 supercell at one k-point, with the atoms held where r²SCAN+rVV10 left them after a search in PBEsol, and corrected for its size", "program": "VASP 6.6.1, with our DFT code for the band gap and the permittivities, and pydefect 0.10.1 for the correction"}, "notes": ["Only the nearest neighbours are listed, so longer bonds may be left out.", "The remaining notes are on the crystal's structure and ground state.", "The gap in r²SCAN+rVV10 is typically 20 to 30% too narrow, by our tests."], "caution": "Some of these results are doubtful; see the notes after them.", "structure": {"cell": {"a": 6.809, "b": 6.763, "c": 8.972, "beta": 109.54}, "sites": [["Ba", "2e", 0.2054, 0.25, 0.0388], ["Ba", "2e", 0.299, 0.25, 0.5794], ["Ti", "2e", 0.791, 0.25, 0.2116], ["S", "2e", 0.5777, 0.25, 0.3582], ["S", "2e", 0.63, 0.25, 0.9462], ["S", "4f", -0.0097, 0.0059, 0.7241]], "relaxed_in": "r²SCAN+rVV10", "starting_structure": "a calculated one from the Alexandria database"}, "values": {"host_band_gap_eV": 3.3, "stable_charges": [1, 0], "further_charges_may_be_stable": true, "transition_levels": [{"charges": "+1/0", "above_valence_band_eV": 2.33, "below_conduction_band_eV": 0.97}]}, "ground_state": {"method": "r²SCAN+rVV10", "program": "our DFT code", "energy_above_hull_meV_per_atom": 0, "magnetic_order": "none"}, "notes_on_the_results": {"notes": ["Charges from +1 to −1 were calculated, in a supercell of 56 atoms whose images lie 11.5 Å apart. There, at one mean-value k-point, away from Γ, VASP relaxed eleven defect structures with PBEsol, and then, with r²SCAN+rVV10, the best at each charge that the defect held. A relaxation stops, often at its first step in the second functional, once it is predicted to gain under 4 meV more in the first or 8 meV in the second, and that gain is counted. One that runs out of steps may have up to 50 meV left. The size correction (after Kumagai and Oba) uses a static permittivity of 9.8 to 15.8 by axis. Of three sites it is on the one that is lowest at a charge of +1, by 0.03 and 0.04 eV in PBEsol. Its other charges were started only there, and on another site its levels may differ.", "VASP then ran HSE06 on two of the defect's structures and on the perfect cell, with the atoms held. Those are the states that were stable in r²SCAN or might become so, and the hybrid hasn't tested any other charge. The valence-band top is the perfect cell's highest level, moved by r²SCAN's step from its k-point to the true top, and the gap of 3.3 eV is HSE06's by our DFT code.", "As the Fermi level rises through the gap, the defect's charge goes from +1 to 0. (+1/0) lies 2.33 eV above the valence-band top and 0.97 eV below the conduction-band bottom. No negative state was found to be stable in the gap.", "Counting from the valence-band top, the study from r²SCAN+rVV10's energies, in the same gap, has (+1/0) at 2.50 eV.", "At a charge of +1, it has 1 Ti at 2.35 Å and 2 Ba at 3.32 Å, where S had 1 Ti at 2.26 Å and 2 Ba at 3.26 to 3.31 Å. At a charge of 0, with one unpaired electron and 90% of the atoms' spin on one Ti, it has 1 Ti at 2.42 Å and 2 Ba at 3.23 to 3.31 Å, where S had 1 Ti at 2.26 Å and 2 Ba at 3.26 to 3.31 Å.", "At a charge of −1 the extra electrons spread widely from each of the search's usual starting structures that settled in PBEsol, whose conduction band lies too low. So three distorted starting structures were relaxed again at a k-point where that band lies 0.10 eV higher. None gave a settled structure with those electrons localised in the gap. A DX centre isn't ruled out.", "HSE06 often makes so wide a gap too narrow, by a few tenths of an eV or, in the widest, by over 2 eV, so levels may lie further from one edge or both than is given, and one just inside the true gap may be missed.", "Another form of this crystal is 3 meV per atom lower, so this one may be unstable to a distortion that this supercell can't hold."], "on_the_method": {"known_error": "Twenty donors' levels were 0.13 eV from measured ones on average, but the eight deeper than 0.1 eV were 0.3 off and the worst 1.2."}}, "run_times": {"this_property": ["Our DFT code, r²SCAN single point, 2 runs (14 atoms): 12 s (24 k-points) and 25 s (96 k-points) on 4 vCPUs (AMD EPYC).", "Our DFT code, r²SCAN single point with band energies, 3 runs (14 atoms, 24 k-points): from 9 s (bands at 50 k-points) to 17 s (bands at 86 k-points) on 16 vCPUs (AMD EPYC), summing to 36 s.", "Our DFT code, r²SCAN single point with band energies (14 atoms, 24 k-points, bands at 10 k-points): 15 s on 4 vCPUs (AMD EPYC).", "Our DFT code, HSE06 single point with band energies (14 atoms, 24 k-points, bands at 3 k-points): 2.7 min on 16 vCPUs (AMD EPYC).", "Our DFT code, r²SCAN single point with band energies (14 atoms, 72 k-points, bands at 4 k-points): 21 s on 4 vCPUs (Intel Xeon).", "Our DFT code, r²SCAN DFPT Γ-point phonons, permittivity and Born charges with their ground state (14 atoms, 40 k-points, further k-points of its own for the field's response): 42 s on 16 vCPUs (AMD EPYC).", "pydefect, finite-size charge corrections, 12 runs: 2 s each on 4 vCPUs, summing to 24 s.", "Its runs, timed or not, include those on the perfect crystal, and the semilocal search for the defect's structures."]}}